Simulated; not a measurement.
{"reaction": "GaMe2(NHtBu) → GaMe2 + NHtBu", "what": "Loss of NHtBu from (tert-butylamido)dimethylgallium as a radical, in the gas", "ligands": {"Me": "methyl", "NHtBu": "tert-butylamido"}, "about": "Each species is calculated as one uncharged molecule in vacuum, in its lowest form found, whatever its form in a real solid, liquid or vapour. Molecules are chosen to fill series, and some have never been made.", "series": ["Loss of NHtBu from MMe2(NHtBu) as a radical, in the gas", "Loss of X from GaMe2X as a radical, in the gas", "Loss of NHtBu from Ga(NHtBu)Z2 as a radical, in the gas"], "method": {"program": "The DFT code, in Gaussian basis sets, with all electrons and scalar relativity (X2C).", "structures": "Shapes, conformers and spins were searched with the learned potential OrbMol-v2. The lowest few of each spin were then relaxed in PBE0-D3(BJ), which also gave the harmonic vibrations. That used x2c-TZVPPall on C and H, and the energies' basis on other atoms.", "energies": "Single points on those structures, each with a search for lower electronic states, in x2c-TZVPPall (quadruple zeta from K on) with added diffuse functions, and with no counterpoise correction. Open shells are unrestricted, and so is a singlet where that lowers it. Each species has the spin that is lowest in ωB97M-V, which is the main method. ωB97M(2) is a double hybrid.", "CCSD(T)": "On restricted Hartree–Fock orbitals, in x2c-TZVPPall, plus MP2's change on going to x2c-QZVPPall with added diffuse functions. Hf to Hg instead have cc-pwCVTZ-PP and cc-pwCVQZ-PP, with core potentials. The valence is correlated, with any shells just under it, and the rest is frozen. It isn't extrapolated to a complete basis.", "thermal_terms": "An ideal gas at 1 bar, of rigid rotors with PBE0-D3(BJ)'s unscaled harmonic vibrations. The entropy of modes under about 100 cm⁻¹ is damped by Grimme's formula. Only one conformer counts, so entropies and free energies of floppy molecules are rough. All the methods share these terms, and the spin–orbit shift.", "charges_and_bond_orders": "Intrinsic charges and spin populations come from the DFT code's own form of intrinsic atomic orbitals, and bond orders are Wiberg–Mayer indices in similar orbitals.", "spin_orbit_coupling": "Only degenerate radicals' first-order lowering is counted, from their PBE0 orbitals, or for a free atom from the DFT code's built-in PBE atom."}, "check_against_measurements": "This reaction counts as unchecked, as the check had too few cases like it. On 36 measured main-group bond enthalpies (nearly all to H, halogens or alkyls, and none of them to Ga or In), ωB97M-V is off by a mean of 10 kJ/mol (3.1%), and passes the marks that were set beforehand.", "check_of_the_search": "Of 139 random reactions that were searched again, with 2.5 times the effort and other random starts, 0 of 263 species and 2 of 32 saddles came out over 4 kJ/mol lower. The largest fall in a barrier was 41 kJ/mol (13%). The reaction enthalpies moved by a mean of 0.1 kJ/mol (0.04%). That leaves out 1 whose repeat hadn't ended.", "products_less_reactants": {"enthalpy_at_298_K_kJ_per_mol": {"ωB97M-V": 360.7, "PBE0-D3(BJ)": 347.0, "r²SCAN-D4": 339.0, "ωB97M(2)": 370.7, "CCSD(T)": 372.1}, "agreement": "The 5 values agree on its sign. They span 33 kJ/mol, or 9% of ωB97M-V's.", "its_parts_kJ_per_mol": {"ωB97M-V electronic energy": 374.7, "spin–orbit shift": 0.0, "PBE0-D3(BJ) zero-point energy": -16.3, "heating to 298 K": 2.3}, "PBE0-D3(BJ)_entropy_at_298_K_J_per_mol_K": 192, "ωB97M-V_Gibbs_energy_at_1_bar_kJ_per_mol": {"298 K": 303, "500 K": 263, "700 K": 223}, "D3(BJ)_dispersion's_part_of_PBE0's_value_kJ_per_mol": 12.4}, "the_broken_bond_in_PBE0-D3(BJ)": {"ligand": "NHtBu", "distances_Å": {"Ga–N": 1.821}, "bond_order": 1.05, "relaxed_force_constant_N_per_m": 348, "ligand's_intrinsic_charge_e": -0.29, "ligand's_Bader_charge_e": -0.56, "electronic_energy_to_part_the_unrelaxed_fragments_kJ_per_mol": 366, "their_relaxation_afterwards_kJ_per_mol": {"the rest": -2, "the ligand": -4}}, "ceilings_on_the_rate": {"method": "A rough ceiling, as no path was searched: the equilibrium constant, times the rate at which the two products would rejoin if every collision of hard spheres 5 Å across did so, and at most kT/h. A barrier to rejoining, a change of spin or the need to line up makes the real rate lower, perhaps by powers of ten. It's the forward rate alone, in the high-pressure limit, so a small molecule at a reactor's pressure can be far slower, and a surface far faster. The rates aren't checked against measurements, and an error of 10 kJ/mol changes one 8-fold at 300 °C. The methods share their entropies, whose error can be tenfold too, and isn't in the spread.", "200 °C": {"log10_of_the_rate_per_s": {"ωB97M-V": -19.9, "PBE0-D3(BJ)": -18.3, "r²SCAN-D4": -17.5, "ωB97M(2)": -21.0, "CCSD(T)": -21.1}, "spread_across_methods_in_powers_of_ten": 3.7, "in_ωB97M-V": {"set_by": "the products' parting", "ΔH_kJ_per_mol": 360, "log10_of_the_prefactor_of_exp(−ΔH/RT)_per_s": 19.9}}, "300 °C": {"log10_of_the_rate_per_s": {"ωB97M-V": -12.9, "PBE0-D3(BJ)": -11.7, "r²SCAN-D4": -10.9, "ωB97M(2)": -13.8, "CCSD(T)": -13.9}, "spread_across_methods_in_powers_of_ten": 3.0, "in_ωB97M-V": {"set_by": "the products' parting", "ΔH_kJ_per_mol": 359, "log10_of_the_prefactor_of_exp(−ΔH/RT)_per_s": 19.8}}, "400 °C": {"log10_of_the_rate_per_s": {"ωB97M-V": -8.0, "PBE0-D3(BJ)": -7.0, "r²SCAN-D4": -6.3, "ωB97M(2)": -8.8, "CCSD(T)": -8.9}, "spread_across_methods_in_powers_of_ten": 2.6, "in_ωB97M-V": {"set_by": "the products' parting", "ΔH_kJ_per_mol": 358, "log10_of_the_prefactor_of_exp(−ΔH/RT)_per_s": 19.7}}}, "species": [{"species": "GaMe2(NHtBu)", "name": "(tert-butylamido)dimethylgallium", "formula": "C6H16GaN", "spin": "singlet", "starts_relaxed": {"by the learned potential": 32, "by DFT, until clearly higher": 3}, "in_PBE0-D3(BJ)": {"bonds_to_the_centre": [{"ligand": "Me", "count": 2, "distances_Å": {"Ga–C": 1.956}, "bond_order": 0.88, "relaxed_force_constant_N_per_m": 234, "ligand's_intrinsic_charge_e": -0.3}, {"ligand": "NHtBu", "count": 1, "distances_Å": {"Ga–N": 1.821}, "bond_order": 1.05, "relaxed_force_constant_N_per_m": 348, "ligand's_intrinsic_charge_e": -0.29}], "angles_degrees": {"C–Ga–C": [124], "C–Ga–N": [113, 123]}, "centre's_charge_e": {"intrinsic": 0.89, "Bader": 1.41}, "dipole_moment_D": 0.24, "highest_filled_level_eV": -6.42, "orbital_gap_eV": 6.04, "zero_point_energy_kJ_per_mol": 551.2, "entropy_at_298_K_J_per_mol_K": 462, "strongest_harmonic_infrared_bands_[cm⁻¹,km/mol]": [[726, 60], [779, 65], [1273, 134], [3037, 63], [3132, 86]], "atoms_Å": "Ga 0.000 0.000 0.000; C -0.704 -1.805 0.273; H -0.298 -2.235 1.189; H -0.449 -2.461 -0.561; H -1.792 -1.791 0.356; C 1.174 0.923 1.268; H 0.695 1.008 2.246; H 1.437 1.926 0.928; H 2.097 0.358 1.411; C -1.696 -0.595 -2.748; C -1.167 0.829 -2.677; C -0.300 1.105 -3.905; C -2.345 1.804 -2.662; N -0.367 1.003 -1.475; H -2.290 -0.733 -3.653; H -2.331 -0.822 -1.890; H -0.875 -1.315 -2.768; H 0.540 0.409 -3.939; H -0.875 1.005 -4.829; H 0.103 2.121 -3.869; H -2.950 1.714 -3.568; H -1.988 2.835 -2.596; H -2.983 1.613 -1.797; H 0.048 1.924 -1.453"}}, {"species": "GaMe2", "name": "dimethylgallium", "formula": "C2H6Ga", "spin": "doublet", "⟨S²⟩_in_ωB97M-V": 0.752, "starts_relaxed": {"by the learned potential": 16, "by DFT, until clearly higher": 1}, "in_PBE0-D3(BJ)": {"bonds_to_the_centre": [{"ligand": "Me", "count": 2, "distances_Å": {"Ga–C": 1.987}, "bond_order": 0.91, "relaxed_force_constant_N_per_m": 194, "ligand's_intrinsic_charge_e": -0.29}], "angles_degrees": {"C–Ga–C": [119]}, "centre's_charge_e": {"intrinsic": 0.59, "Bader": 0.81}, "centre's_intrinsic_spin_population": 0.76, "dipole_moment_D": 0.6, "highest_filled_level_eV": -4.92, "orbital_gap_eV": 3.0, "zero_point_energy_kJ_per_mol": 183.1, "entropy_at_298_K_J_per_mol_K": 323, "strongest_harmonic_infrared_bands_[cm⁻¹,km/mol]": [[501, 15], [542, 47], [774, 46], [3034, 21], [3117, 23]], "atoms_Å": "Ga 0.000 0.000 0.000; C -1.288 1.513 0.033; H -2.284 1.221 0.361; H -0.901 2.288 0.702; H -1.352 1.936 -0.973; C 1.880 0.365 -0.533; H 2.501 -0.528 -0.547; H 2.306 1.087 0.170; H 1.880 0.819 -1.527"}}, {"species": "NHtBu", "name": "tert-butylaminyl radical", "formula": "C4H10N", "smiles": "CC(C)(C)[NH]", "spin": "doublet", "⟨S²⟩_in_ωB97M-V": 0.754}], "run_times": ["search over shapes, conformers and spins, with the learned potential OrbMol-v2, 3 runs (9 to 24 atoms): 27 to 210 s each on 4 vCPUs (AMD EPYC).", "PBE0-D3(BJ) relaxations and vibrations, in the DFT code (24 atoms): 361 s on 8 vCPUs (AMD EPYC).", "single points in four functionals, with PBE0's charges and bond orders, in the DFT code (24 atoms): 168 s on 8 vCPUs (AMD EPYC).", "PBE0-D3(BJ) relaxations and vibrations, in the DFT code, 2 runs (9 to 15 atoms): 48 to 87 s each on 4 vCPUs (AMD EPYC).", "single points in four functionals, with PBE0's charges and bond orders, in the DFT code, 2 runs (9 to 15 atoms): 61 to 65 s each on 4 vCPUs (AMD EPYC).", "CCSD(T) in a triple-zeta basis, and MP2 in a quadruple-zeta one, in the DFT code (24 atoms): 554 s on 32 vCPUs (AMD EPYC).", "CCSD(T) in a triple-zeta basis, and MP2 in a quadruple-zeta one, in the DFT code (9 atoms): 42 s on 8 vCPUs (AMD EPYC).", "CCSD(T) in a triple-zeta basis, and MP2 in a quadruple-zeta one, in the DFT code (15 atoms): 133 s on 16 vCPUs (AMD EPYC).", "PBE0-D3(BJ) single points of the two unrelaxed fragments, in the DFT code (9 atoms): 10 s on 8 vCPUs (AMD EPYC)."]}